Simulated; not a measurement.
{"series": "MoF*, on the clean faces of conductors", "what_changes": "the face", "about": "These values are gathered from the members' own records, and the series may have further members that aren't given here. A pair of members is compared in the methods that have both. The methods disagree on it if two put it in opposite orders, each by more than any stated margin, and it's otherwise too close to tell if one is within that margin. Signs are counted likewise. A percentage is null where the mean size is within the margin. Agreement between methods doesn't show that they're right.", "quantities": [{"quantity": "the energy of Mo(solid) + HF(g) → MoF* + 0.5 H2(g), in eV", "methods_and_checks": ["Plane-wave PAW DFT. rev-vdW-DF2 made the structures and vibrations, from starts that learned potentials proposed, and r²SCAN+rVV10, optB88-vdW and RPBE are single points on those structures. optB88-vdW is close kin to rev-vdW-DF2, so their agreement shows little, and RPBE has no dispersion, so it binds large fragments too weakly. A star marks what is adsorbed. Each fragment is alone in its cell on a clean face, where a film that grows is crowded and rough. Energies are electronic, with no zero-point energy unless they say so. Against 9 binding energies of H, O and small molecules on Ru, Rh and Ir, derived from measurements, the mean absolute error was 0.33 eV (29% of the mean size) in rev-vdW-DF2, 0.49 (43%) in r²SCAN+rVV10, 0.33 (29%) in optB88-vdW and 0.29 (25%) in RPBE. In rev-vdW-DF2, all of them were too strong. RPBE's error is mostly that of NH₃ and two alkanes, which it binds too weakly or not at all. In rev-vdW-DF2, 7 differences between them of over 0.2 eV (0.61 on average) were 25% off, and 100% had the right sign. So rev-vdW-DF2 missed our pass mark (0.2 eV and 25%, with differences under 50% off and 85% right in sign). Trends between faces are barely tested. No measured case had a halogen, a precursor or a large ligand, or was on Mo or a compound. In all 26 whole reactions that were checked against tabulated enthalpies (of metal halides, carbonyls and RuO₄), all four methods put the way from the gaseous precursor to the film too far uphill, by a mean 1.6 to 1.9 eV a molecule (47% to 57% of the mean size). Their spread doesn't show this error, and how it's shared among the steps is unknown."], "members": [{"member": "Mo(110)", "rev-vdW-DF2": -0.33, "r²SCAN+rVV10": -0.41, "optB88-vdW": -0.49, "RPBE": -0.34}, {"member": "Mo(111)", "rev-vdW-DF2": -1.57, "r²SCAN+rVV10": -1.75, "optB88-vdW": -1.65, "RPBE": -1.38}, {"member": "Mo(321)", "rev-vdW-DF2": -1.18, "r²SCAN+rVV10": -1.25, "optB88-vdW": -1.29, "RPBE": -1.08}, {"member": "Mo₃Si(110)", "rev-vdW-DF2": -0.47, "r²SCAN+rVV10": -0.48, "optB88-vdW": -0.54, "RPBE": -0.42}, {"member": "Mo₅Si₃(110)", "rev-vdW-DF2": -0.38, "r²SCAN+rVV10": -0.5, "optB88-vdW": -0.47, "RPBE": -0.43}, {"member": "hexagonal MoSi₂(10-11)", "rev-vdW-DF2": -0.8, "r²SCAN+rVV10": -1.01, "optB88-vdW": -0.9, "RPBE": -0.8}, {"member": "tetragonal MoSi₂(110)", "rev-vdW-DF2": 0.03, "r²SCAN+rVV10": 0.05, "optB88-vdW": -0.14, "RPBE": 0.04}, {"member": "tetragonal MoSi₂(112)", "note": "In DFT 1 of its 3 starts didn't stay whole, and the lowest of those became Mo* + F*, so this minimum may be a high and short-lived one, whose energy is no guide to how strongly the face binds it.", "rev-vdW-DF2": -1.1, "r²SCAN+rVV10": -1.26, "optB88-vdW": -1.17, "RPBE": -1.16}, {"member": "β-Mo₂N(001)", "rev-vdW-DF2": -0.13, "r²SCAN+rVV10": -0.13, "optB88-vdW": -0.26, "RPBE": 0.08}], "agreement": {"margin": 0.05, "all methods but RPBE": {"on_each_member's_sign": {"agree": 8, "disagree": 0, "too_close_to_tell": 1}, "on_each_pair's_order": {"agree": 32, "disagree": 0, "too_close_to_tell": 4}}, "all methods": {"on_each_member's_sign": {"agree": 7, "disagree": 1, "too_close_to_tell": 1}, "on_each_pair's_order": {"agree": 31, "disagree": 1, "too_close_to_tell": 4}}, "r²SCAN+rVV10 against rev-vdW-DF2": {"on_each_member's_sign": {"agree": 8, "disagree": 0, "too_close_to_tell": 1}, "on_each_pair's_order": {"agree": 33, "disagree": 0, "too_close_to_tell": 3}, "mean_difference": -0.09, "mean_absolute_difference_as_percent_of_the_mean_size": 14.2, "mean_absolute_difference_in_changes_between_members_as_percent_of_their_mean_size": 15.7}, "optB88-vdW against rev-vdW-DF2": {"on_each_member's_sign": {"agree": 8, "disagree": 0, "too_close_to_tell": 1}, "on_each_pair's_order": {"agree": 34, "disagree": 0, "too_close_to_tell": 2}, "mean_difference": -0.109, "mean_absolute_difference_as_percent_of_the_mean_size": 16.4, "mean_absolute_difference_in_changes_between_members_as_percent_of_their_mean_size": 6.9}, "RPBE against rev-vdW-DF2": {"on_each_member's_sign": {"agree": 7, "disagree": 1, "too_close_to_tell": 1}, "on_each_pair's_order": {"agree": 32, "disagree": 1, "too_close_to_tell": 3}, "mean_difference": 0.0489, "mean_absolute_difference_as_percent_of_the_mean_size": 11.4, "mean_absolute_difference_in_changes_between_members_as_percent_of_their_mean_size": 18.0}}}]}